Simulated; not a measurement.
{"series": "Crystals of M(C5Me5)(BH4)3 (C5Me5 is Cc1c(C)c(C)[c-](C)c1C; BH4 is [BH4-])", "what_changes": "the metal M, or the crystal's form", "about": "These values are gathered from the members' own records, and the series may have further members that aren't given here. A pair of members is compared in the methods that have both. The methods disagree on it if two put it in opposite orders, each by more than any stated margin, and it's otherwise too close to tell if one is within that margin. Signs are counted likewise. A percentage is null where the mean size is within the margin. Agreement between methods doesn't show that they're right.", "quantities": [{"quantity": "the static energy of sublimation, in kJ/mol", "methods_and_checks": ["Plane-wave PAW DFT in VASP 6.6.1, at 520 eV, without spin–orbit coupling. rev-vdW-DF2 relaxed the crystal, with its cell and in its starting symmetry unless a mode at Γ proved clearly unstable, and the free molecule. r²SCAN-D4, r²SCAN+rVV10 and, in all but the dearest crystals, PBE0-D4 are single points on those structures. The compound is taken to stay this crystal and to evaporate whole: melting, other crystal forms, the loss of a ligand and decomposition weren't calculated, so a value doesn't show that it can be sublimed. In a check against measurements, rev-vdW-DF2 met our marks for enthalpies and temperatures, but missed our mark for changes between like compounds. They're mostly halides, carbonyls, cyclopentadienyls and β-diketonates, with no amide or alkoxide. Some vibrations, single points and gases' shapes were redone after its first scores. On 69 measured crystals the enthalpy's mean error was 13% in rev-vdW-DF2, 13% in r²SCAN-D4, 19% in r²SCAN+rVV10 and 11% in PBE0-D4, with biases of +8%, +3%, +17% and +3%. Part of that is the measurements', as two of one compound differ by 13% on average, in the 39 that have several. In rev-vdW-DF2 the change between 92 like pairs was off by 14 kJ/mol (81% of its mean size), with the right sign in 40 of the 53 changes of 10 kJ/mol or more. On 29, the kelvins at which a measured pressure is reached were off by 8%, 12%, 8% and 12%, in that order of methods, and the pressures by a mean 1.0, 1.6, 1.0 and 1.7 powers of ten. For the 16 metal-organics, hypothetical packings included, log10 of the calculated pressure over the measured one averaged +1.2, +1.9, +0.1 and +2.4, and 9 M(acac)3's entropies of sublimation were 12 to 20% too high, which r²SCAN+rVV10's high enthalpies offset. Hypothetical packings were off by 24% in 25 enthalpies and 15% in 6 temperatures, in rev-vdW-DF2. The worst temperature, ZrBr4's, was off by -44%."], "members": [{"member": "Zr(C5Me5)(BH4)3 in P-1, COD 7003812", "rev-vdW-DF2": 110.3, "r²SCAN-D4": 88.9, "r²SCAN+rVV10": 104.2, "PBE0-D4": 89.8}, {"member": "Hf(C5Me5)(BH4)3 in P-1, hypothetical, packed as its analogue in COD 7003812", "rev-vdW-DF2": 109.1, "r²SCAN-D4": 87.3, "r²SCAN+rVV10": 102.8, "PBE0-D4": 88.9}], "agreement": {"margin": 2.0, "all methods": {"on_each_member's_sign": {"agree": 2, "disagree": 0}, "on_each_pair's_order": {"agree": 0, "disagree": 0, "too_close_to_tell": 1}}, "r²SCAN-D4 against rev-vdW-DF2": {"on_each_member's_sign": {"agree": 2, "disagree": 0}, "on_each_pair's_order": {"agree": 0, "disagree": 0, "too_close_to_tell": 1}, "mean_difference": -21.6, "mean_absolute_difference_as_percent_of_the_mean_size": 19.7, "mean_absolute_difference_in_changes_between_members_as_percent_of_their_mean_size": null}, "r²SCAN+rVV10 against rev-vdW-DF2": {"on_each_member's_sign": {"agree": 2, "disagree": 0}, "on_each_pair's_order": {"agree": 0, "disagree": 0, "too_close_to_tell": 1}, "mean_difference": -6.2, "mean_absolute_difference_as_percent_of_the_mean_size": 5.7, "mean_absolute_difference_in_changes_between_members_as_percent_of_their_mean_size": null}, "PBE0-D4 against rev-vdW-DF2": {"on_each_member's_sign": {"agree": 2, "disagree": 0}, "on_each_pair's_order": {"agree": 0, "disagree": 0, "too_close_to_tell": 1}, "mean_difference": -20.3, "mean_absolute_difference_as_percent_of_the_mean_size": 18.6, "mean_absolute_difference_in_changes_between_members_as_percent_of_their_mean_size": null}}}]}